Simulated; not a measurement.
{"formula": "TiTa4W3", "space_group": "Pmmm", "property": "surface energy and work function", "of": {"face": "(0 0 1)", "terminations": ["TiTa, with W at 2.25 Å beneath it as cut", "W, with Ta at 0.10 Å beneath it as cut"]}, "method": {"name": "r²SCAN on a slab", "program": "dft", "known_error": "In our r²SCAN tests, work functions were 0.2 eV too low on average and up to 0.7 (37 faces of 16 crystals), and five elements' mean surface energies within 21% of measurement; compounds' are untested."}, "notes": ["The surface stress is rough: in our test on one face of a metal, it went from 0.8 to 1.9 N/m with the mesh and the thickness.", "The cut breaks 13.5 Ta–Ta (3.28 Å), 13.5 Ta–W (2.77 Å), 13.5 Ti–Ta (2.85 Å) and 13.5 Ti–W (3.21 Å) bonds per nm², for the two new faces together.", "The slab's two sides differ, so its energy and stress are their means, and any pair of numbers is in the order of the terminations.", "The slab is bare and stoichiometric. A learned potential (PET-OMat) chose its cut and starting positions, from which r²SCAN relaxed it, with its middle held. A reconstruction may have been missed, and no other thickness was tried.", "The values leave out spin–orbit coupling."], "structure": {"cell": {"a": 3.232, "b": 4.577, "c": 9.171}, "sites": [["Ti", "1a", 0, 0, 0], ["Ta", "1f", 0.5, 0.5, 0], ["Ta", "1h", 0.5, 0.5, 0.5], ["Ta", "2s", 0.5, 0, 0.2563], ["W", "1c", 0, 0, 0.5], ["W", "2r", 0, 0.5, 0.2453]], "relaxed_in": "r²SCAN", "starting_structure": "a calculated one from the Alexandria database", "slab": {"atoms": 16, "thickness_A": 18.3, "surface_cell": {"a": 3.23, "b": 4.58, "gamma": 90.0}}}, "values": {"mean_surface_energy_J_per_m2": 2.77, "work_function_eV": [4.66, 4.84], "mean_tensile_surface_stress_averaged_over_directions_N_per_m": 2.9, "outer_atoms_move_out_from_slab_middle_A": [{"Ti": -0.06, "Ta": -0.14}, {"W": -0.12}]}, "ground_state": {"method": "r²SCAN", "program": "dft", "energy_above_hull_meV_per_atom": 22, "magnetic_order": "none"}, "run_times": {"this_property": ["The learned potential PET-OMat, first guess at the structure, which DFT may not use (8 atoms): 9 s on 4 vCPUs (Intel Xeon).", "The learned potential PET-OMat, screening and relaxations of candidate slabs, 3 runs (at most 112 atoms): from 21 s (1 face) to 2.1 min (12 faces) on 16 vCPUs (AMD EPYC), summing to 3.0 min.", "r²SCAN relaxation in a fixed cell, 2 runs (cell with vacuum, 5 steps): 1.7 min (16 atoms, 96 k-points) and 2.0 min (24 atoms, 48 k-points) on 4 vCPUs (Intel Xeon 6975P-C).", "r²SCAN relaxation in a fixed cell (24 atoms, 48 k-points, cell with vacuum, 7 steps): 6 s on one H100 GPU.", "r²SCAN single point, 6 runs: from 43 s (8 atoms, 1,530 k-points) to 4.8 min (24 atoms, 102 k-points, cell with vacuum) on 4 vCPUs (Intel Xeon), summing to 12 min.", "r²SCAN relaxation in a fixed cell (48 atoms, 24 k-points, cell with vacuum, 6 steps): 4.6 min on 16 vCPUs (Intel Xeon).", "r²SCAN single point, 2 runs: 25 s (16 atoms, 816 k-points) and 71 s (48 atoms, 51 k-points, cell with vacuum) on 16 vCPUs (AMD EPYC).", "Together these used 3.5 vCPU-hours and 6 s of an H100.", "These runs were for 4 cuts of its faces together."]}}